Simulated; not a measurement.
{"formula": "Sr2Bi2Ti2OF2", "space_group": "I4/mmm", "property": "dilute substitutional solute", "of": {"solute": "B", "on_the_site_of": "O"}, "method": {"name": "r²SCAN supercell, relaxed in a fixed cell and corrected for its strain", "program": "dft", "known_error": "In pure non-magnetic metals, plain r²SCAN missed 22 measured heats of solution by 0.13 eV on average and up to 0.5, 32 changes of volume by 0.6 Å³ and up to 3.8, with transition metals' the worst, and 18 bindings with a vacancy by 0.07 eV and up to 0.2, and all three heats at saturation were 0.3 to 0.7 eV too high; no compound was checked; no magnet was checked in this functional."}, "notes": ["One atom of B took the place of one of O in an antiferromagnetic supercell of 72 atoms that repeats every 11.7 Å, and the atoms were relaxed in the fixed cell.", "The values leave out spin–orbit coupling.", "The remaining notes are on the crystal's structure and ground state.", "Without a U, r²SCAN can turn an insulating oxide or halide with moments into a metal.", "r²SCAN can give a metal moments that are too large, or that the real one lacks, and can choose the wrong order."], "caution": "Some of these results are doubtful; see the notes after them.", "structure": {"cell": {"a": 4.135, "c": 21.483}, "sites": [["Sr", "4e", 0, 0, 0.1856], ["Bi", "4e", 0, 0, 0.4022], ["Ti", "4c", 0, 0.5, 0], ["O", "2a", 0, 0, 0], ["F", "4d", 0, 0.5, 0.25]], "relaxed_in": "r²SCAN", "starting_structure": "a calculated one from the Materials Project"}, "values": {"replaces": "O", "heat_of_solution_from_its_element_eV": 0.32, "chemical_potential_of_the_replaced_atom_for_that_heat_from_its_element_eV": -5.67, "heat_of_solution_at_saturation_eV": 1.96, "change_of_volume_Å3_per_solute_atom": 10.3}, "ground_state": {"method": "r²SCAN", "program": "dft", "energy_above_hull_meV_per_atom": 0, "magnetic_order": "antiferromagnetic"}, "notes_on_the_results": {"notes": ["Its heat of solution on O is 0.32 eV, counted from α-rhombohedral B (space group R-3m). That is for the growth of the host that favours the solute most, with a chemical potential, counted from the element at 0 K, of −5.67 eV for O, in equilibrium with solid Sr₃BiF₄ from our own calculations, solid SrTi₃Bi₄ (structure by analogy), solid Sr₄Bi₃ (structure by analogy) and solid Ti₃O from the Materials Project. At saturation the heat on O is 1.96 eV, with chemical potentials, counted from the elements at 0 K, of −1.59 eV for B and −5.62 eV for O, in equilibrium with solid Sr₃BiF₄ from our own calculations, solid SrTi₃Bi₄ (structure by analogy), solid TiB from the Materials Project and solid Sr₂BiF₂ (structure by analogy). That heat depends on how stable solid Sr₃BiF₄, solid SrTi₃Bi₄ and solid Sr₂BiF₂ really are, for which only a predicted structure was used. The higher the heat at saturation, the less dissolves there. The other elements' sites weren't calculated, and may be cheaper.", "Relaxing moves the nearest atoms: 4 Ti by 0.07 Å outwards on average. The B stays on the site, and as nearest neighbours has 4 Ti at 2.11 to 2.16 Å. By the cell's stress and the host's bulk modulus, each atom of B would swell the crystal by 10.3 Å³, or 50% of a mean atom's volume. For the fixed cell's strain, 0.01 eV has been taken off its energy there. The B itself has next to no moment. The cell has a net moment of 1.80 μB.", "No site between the atoms was calculated. The cell was relaxed again after the B had been pushed 0.3 Å off its place, so that no symmetry could hold it. That gained no more than 0.02 eV. A lower form may still have been missed. Zero-point motion and the entropy of vibrations are left out.", "Only the neutral solute was calculated. The host's bands only touch or overlap slightly, so the real crystal may have a gap, and a charged solute may then cost less.", "The remaining notes are on the crystal's structure and ground state.", "In its magnetic order, a distortion strains the crystal by up to 0.8% and shifts atoms by up to 0.06 Å, which is averaged out in the structure that is given.", "Spin–orbit coupling takes the ground state's density of states at the Fermi level from 0.06 to 0.01 per eV per atom."]}, "run_times": {"this_property": ["Choice of a supercell: 2 s on 16 vCPUs (AMD EPYC).", "r²SCAN single point, 3 runs (18 atoms, 480 k-points, spin-polarised): 2.4 to 3.1 min each on 16 vCPUs (AMD EPYC), summing to 8.2 min.", "r²SCAN single point (72 atoms, 120 k-points, spin-polarised): 24 min on 32 vCPUs (Intel Xeon).", "r²SCAN relaxation in a fixed cell, 3 runs (72 atoms, 18 k-points, spin-polarised): from 2.5 min to 4.2 min (both of those: 6 steps) on 16 vCPUs (AMD EPYC), summing to 9.7 min.", "Together these used 18 vCPU-hours.", "Its runs, timed or not, include those on the perfect crystal, but not any shared ones behind its elements' energies and its competing phases."]}}